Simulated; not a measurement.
{"formula": "MgCo3FeO8", "space_group": "C2/m", "property": "magnetic ground state among collinear orders", "method": {"name": "r²SCAN+U (U = 2.3 eV on Co and 2.5 eV on Fe)", "program": "dft", "known_error": "On oxides and halides with a U in our tests, it told rightly whether a magnet has a net moment or is an antiferromagnet in 158 of 184, missed measured ordered moments by 0.3 μB on average, and gave an order to 10 of 11 that really have none. Its competing phases and elements may have used any of our builds. Put on one zero, their energies agreed within 0.13 meV per atom in nine of ten, but about one magnetic run in fifty ended in another state."}, "notes": ["The moments are spins alone, and a site's is that within a sphere whose radius is about 0.4 of its atom's shortest bond.", "A label such as Co2 counts that element's sites, in the structure's order.", "In our tests on oxides, the gap in r²SCAN with a U missed measured ones by 0.5 eV on average, and was about as often too wide as too narrow."], "caution": "Some of these results are doubtful; see the notes after them.", "structure": {"cell": {"a": 9.876, "b": 5.685, "c": 5.837, "beta": 123.64}, "sites": [["Mg", "2a", 0, 0, 0], ["Co", "2c", 0, 0, 0.5], ["Co", "4f", 0.25, 0.25, 0.5], ["Fe", "2d", 0, 0.5, 0.5], ["O", "4i", 0.2317, 0, 0.6902], ["O", "4i", 0.2542, 0, 0.2898], ["O", "8j", 0.0219, 0.2375, 0.292]], "relaxed_in": "r²SCAN+U (U = 2.3 eV on Co and 2.5 eV on Fe)", "starting_structure": "a calculated one from the Materials Project"}, "values": {"magnetic_order": "antiferromagnetic", "kind_of_order_is_decided_in_this_method": false, "net_moment_μB_per_formula_unit": 0.0, "site_moments_μB": {"Co2": [1.05, -1.05], "Fe": [4.02, -4.02], "O3": [0.12, -0.12, 0.08, -0.08], "O2": [0.1, -0.1]}, "list_of_orders": [{"order": "the ground state's order (spins opposed in all of the Co2–Co2 pairs at 2.84 Å, half of the Co2–Fe pairs at 2.85 Å, none of the Co2–Co2 pairs at 4.94 Å and none at 5.15 Å)", "energy_meV_per_magnetic_atom": -14.7}, {"order": "spins opposed in all of the Co2–Co2 pairs at 2.84 Å, half of the Co2–Fe pairs at 2.85 Å, all of the Co2–Co2 pairs at 4.94 Å and none at 5.15 Å", "energy_meV_per_magnetic_atom": -14.4}, {"order": "spins opposed in all of the Co2–Co2 pairs at 2.84 Å, half of the Co2–Fe pairs at 2.85 Å, all of the Co2–Co2 pairs at 4.94 Å and all at 5.15 Å", "energy_meV_per_magnetic_atom": -13.9}, {"order": "parallel spins", "energy_meV_per_magnetic_atom": 0}]}, "ground_state": {"method": "r²SCAN+U", "program": "dft", "energy_above_hull_meV_per_atom": 99}, "notes_on_the_results": {"notes": ["By their coarse meshes of k-points, the list's energies can be several meV off.", "The crystal's structure is within 0.1 Å of space group R-3m.", "The magnetic order is undecided, since the lowest states are too close to rank with confidence. One of them has a net moment of 5.0 μB per formula unit, and the values are for another. Spins are opposed in all of the Co2–Co2 pairs at 2.84 Å and in half of the Co2–Fe pairs at 2.85 Å. The spins form (010) layers 1.4 Å apart, two up and two down.", "This is the lowest state found from 42 collinear starts. The list's distances and energies, per magnetic atom, are from rougher runs with fewer k-points, on one structure close to the final one. With the two compared states relaxed and with the full k-points, this state lies 14.4 meV per magnetic atom below parallel spins. The gap depends on the order: in r²SCAN+U, though by rougher runs, another state, with a net moment of 5.0 μB per formula unit, has a gap that is about 0.3 eV narrower. The list leaves out further states. The atoms that count as magnetic here are 2/3 of the Co and all of the Fe.", "The electrons with a U may settle in several states, and this is the lowest that a search found in this cell. The orbitals with a U have less symmetry than the starting structure, and the atoms were free to follow."]}}